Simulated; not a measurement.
{"film": "amorphous In–Ga–Zn oxide (In:Ga:Zn = 2:3:1)", "defect": "one added H", "method": "Plane-wave PAW DFT in VASP 6.6.1, with the potentials In_d, Ga_d_GW, Zn, O and H, at 450 eV, in a periodic amorphous cell of about 72 metal atoms, made self-consistent at the one k-point (¼, ¼, ¼). Each run begins with a rough one in PBEsol, which in a charged cell gives a BRMIX warning, as it starts from neutral atoms. Every run is a single point at a structure that r²SCAN relaxed in our DFT code, in a cell that a learned potential had quenched. A defect's structure is a minimum from a search about one site. It needn't be the lowest there, nor its charge the stable one. The cell has one defect for about 100 O, and a uniform background cancels any charge. Its O are matched to the perfect film's by the least movement, which also names any vacant site, and a distance from the defect is from the nearest of that site and its H. r²SCAN and LAK are meta-GGAs, and HSE06 is a screened hybrid. A shift is a core electron's binding energy, as XPS sees it, less its element's mean in the perfect cell. An initial-state shift has no hole, and is that of the depth of r²SCAN's 1s level, for the metals too. A shift with the hole comes from the cost in total energy of taking an electron from one atom's O 1s, In 3d, Ga 2p or Zn 2p shell and out of the cell, while the valence electrons relax, without spin, and the atoms and the other core electrons are held. That cost less the 1s level's depth is set against its mean over eight O, or two atoms of that metal, drawn at random from the perfect cell, and the difference is added to the initial-state shift. A defect's cell is aligned with the perfect one on the levels of the half of the atoms that lie furthest from the defect. The atoms described are any hydroxyl's O, the nearest metal to any H on metal and, where electrons are trapped, the nearby metal or pair of metals whose spheres gain most s electrons in r²SCAN. Beside an H, those must also match the metals that hold the electrons in our DFT code. If that leaves no O or no metal, the most changed one is added, which is that within 4 Å whose 1s level the defect moves most, up or down. In, Ga and Zn count as bonded to O within 2.65, 2.35 and 2.5 Å, and to H within 2.45, 2.2 and 2.25, and H to O within 1.3.", "film's_making": "The film is modelled by 8 cubic, periodic and stoichiometric cells of 174 atoms, with no surface and no hydrogen of their own. A learned potential cooled each from a melt, at 10 K/ps from 1,900 to 700 K, at no pressure. r²SCAN relaxed the cells to zero pressure, though a cube keeps a shear stress of about 1 GPa, and aged them: it put a vacancy (neutral, and +2) or a proton at each O, or a hydride beside each metal atom, relaxed, undid that and relaxed again, and kept any form that was over 0.04 eV lower with no O–O or metal–metal bond. A wider search can still find lower ones. A sputtered or ALD film isn't made so, and its structure may differ.", "known_errors": "An initial-state shift can have the wrong sign beside a defect: in our first 450 or so defects, r²SCAN's hole added 0.4 to 1.0 eV at a hydroxyl, and took 0.3 to 1.0 eV from a metal with trapped electrons, 0.2 ± 0.1 from a hydride's metal and 0.1 ± 0.2 from an O beside a vacancy. Beside a charged defect that was alone, with no free carriers, the shifts would be roughly 0.2 eV higher for each positive charge and lower for each negative one, which can be 100% of them, and that isn't added. The few drawn atoms leave the zero of the shifts with a hole unsure by about 0.04 eV, or 8% of a shift of 0.5 eV. In five defects' cells, a cutoff of 600 eV or four k-points moved r²SCAN's shifts by at most 0.01 eV, or 2% of their mean size. Between gases, such shifts were within about 5% of those of PySCF with all electrons, though each metal had only two or three gases. No larger cell was tried, and no second code has repeated a film.", "lab_check": "Against hydroxyls' measured O 1s shifts in eight crystalline hydroxides and oxyhydroxides, r²SCAN's were 14% (0.16 eV) off on average, mostly too small, which passes our bar of 25%. LAK's and HSE06's were 12% off. In amorphous InGaZnO₄, ZnGa₂O₄ and ZnAl₂O₄, seven separations of O 1s from a metal's line, less the same in that metal's own oxide, were 92% (0.23 eV) off in r²SCAN, which misses that bar, though the sources themselves scatter by 0.1 to 0.3 eV. The shifts of metal–metal bonds in GaSe and InSe had the right sign and were 33% too small, but are too few for a test. No shift at a vacancy or a hydride was checked.", "series": "XPS shifts: added H atoms in amorphous In–Ga–Zn oxide (In:Ga:Zn = 2:3:1)", "cell": {"name": "cell 6, site 116", "atoms_with_no_defect": "In24 Ga36 Zn12 O102", "side_Å": 13.13, "film's_density_g/cm³": 5.81}, "charge": "−1", "hydrogen_is": "a hydroxyl", "atoms_within_4_Å_of_the_defect_or_described_below,_by_their_numbers_in_this_cell,_xyz_in_Å": "H 174: 0.00 0.00 0.00; O 135: -0.45 0.84 -0.17; O 116: 1.58 -0.62 1.30; Zn 69: -2.00 0.08 -1.29; O 157: -1.54 -1.71 -0.80; Zn 63: 1.17 1.38 1.73; In 12: 0.49 1.79 -1.87; O 77: -1.16 -1.44 2.12; Ga 43: 0.57 -2.01 1.96; O 90: 1.85 2.24 0.08; O 99: -1.27 0.98 -2.78; O 87: -0.54 1.35 2.88; Ga 41: -1.87 -2.57 0.76; Ga 48: -1.93 0.09 2.74; Ga 52: 3.06 -1.33 0.49; O 167: -0.07 -3.42 0.97; O 92: -3.36 0.85 1.82; Ga 37: 2.28 1.06 -3.89", "about_this_form": ["Its H is bonded as at charge +1, and metals nearby trap the two further electrons. Except in Ga-rich films with no In, such forms nearly always lie over their site's form at +1 in HSE06, even with the Fermi level at the conduction edge.", "The film doesn't go back once this defect is undone, so its changes include a lasting rearrangement."], "atoms": [{"line": "O 1s of atom 135", "is": "a hydroxyl's O", "neighbours_(and_how_many_O_each_metal_has)": "Zn at 2.05 Å (4 O), In at 2.16 Å (4 O); H at 0.968 Å", "from_the_defect_Å": 0.97, "in_the_perfect_film": "Ga at 1.79 Å (4 O), In at 2.01 Å (5 O)", "moved_from_there_Å": 3.31, "initial-state_shift_in_r²SCAN_eV": -0.09, "of_which_the_change_from_the_perfect_film_eV": 0.92, "shift_with_the_hole_eV": {"r²SCAN": 0.52, "LAK": 0.57, "HSE06": 0.48}}, {"line": "Ga 2p of atom 37", "is": "a metal with a share of the trapped electrons", "neighbours": "O at 1.94, 1.97 and 2.03 Å; nearest metal In at 2.80 Å", "from_the_defect_Å": 4.64, "in_the_perfect_film": "O at 1.79, 1.92, 1.96 and 1.99 Å; nearest metal Ga at 3.35 Å", "moved_from_there_Å": 0.97, "s_electrons_gained_in_r²SCAN": 0.13, "initial-state_shift_in_r²SCAN_eV": 0.59, "of_which_the_change_from_the_perfect_film_eV": 0.43, "shift_with_the_hole_eV": {"r²SCAN": 0.11, "LAK": 0.13, "HSE06": 0.13}}, {"line": "In 3d of atom 12", "is": "a metal with a share of the trapped electrons", "neighbours": "O at 2.12, 2.14, 2.16 and 2.42 Å; nearest metal Ga at 2.80 Å", "from_the_defect_Å": 2.63, "in_the_perfect_film": "O at 2.01, 2.08, 2.18, 2.27 and 2.43 Å; nearest metal Ga at 3.26 Å", "moved_from_there_Å": 0.44, "s_electrons_gained_in_r²SCAN": 0.05, "initial-state_shift_in_r²SCAN_eV": 0.17, "of_which_the_change_from_the_perfect_film_eV": 0.01, "shift_with_the_hole_eV": {"r²SCAN": -0.2, "LAK": -0.23, "HSE06": -0.22}}], "other_atoms_within_4_Å": {"columns": "the atom (and its neighbours), its distance from the defect in Å, its initial-state shift in r²SCAN, and the change in that from the perfect film, in eV", "rows": ["O 116 (Ga2Zn) 2.14 0.56 0.02", "Zn 69 (4 O, was 3 O) 2.38 -0.83 -0.95", "O 157 (GaZn2) 2.44 -0.88 -0.40", "Zn 63 (4 O) 2.50 -0.03 -0.11", "O 77 (Ga3) 2.81 0.30 0.01", "Ga 43 (4 O) 2.87 0.11 0.07", "O 90 (InGaZn2) 2.91 0.17 -0.35", "O 99 (InGaZn) 3.21 -0.92 -0.61", "O 87 (GaZn3) 3.22 0.48 -0.12", "Ga 41 (5 O) 3.27 -0.56 -0.10", "Ga 48 (4 O) 3.35 0.07 -0.04", "Ga 52 (4 O) 3.37 0.37 -0.04", "O 167 (InGa2) 3.55 -0.19 0.04", "O 92 (InGa2) 3.91 0.41 -0.05"]}, "initial-state_shifts_in_r²SCAN_of_the_cell's_101_O_other_than_a_hydroxyl's": {"mean_change_from_the_perfect_film_of_the_8_within_4_Å_eV": -0.18, "greatest_eV": {"here": 1.1, "at_the_same_sites_in_the_perfect_film": 1.09}, "number_over_+0.8_eV": {"here": 1, "at_the_same_sites_in_the_perfect_film": 1}}, "rough_addition_to_the_shifts_beside_the_defect_if_it_were_alone,_with_no_background_or_free_carriers,_as_a_point_charge_in_the_film's_calculated_static_permittivity_eV": -0.2, "mean_seconds_for_one_hole_on_16_vCPUs,_with_the_last_two_starting_from_r²SCAN's_orbitals": {"the start in PBEsol": 431, "r²SCAN": 669, "LAK": 795, "HSE06": 3510}, "run_times": ["r²SCAN ground state, with core levels and field gradients, in VASP, 2 runs (174 to 175 atoms): 623 to 715 s each on 16 vCPUs (AMD EPYC, Intel Xeon).", "single points with a core hole in r²SCAN, then LAK, then HSE06, in VASP, 3 runs (175 atoms): 4,578 to 5,993 s each on 16 vCPUs (AMD EPYC, Intel Xeon).", "LAK ground state, with core levels and field gradients, in VASP (175 atoms): 1,420 s on 16 vCPUs (AMD EPYC).", "HSE06 ground state, with core levels and field gradients, in VASP (175 atoms): 4,138 s on 16 vCPUs (AMD EPYC)."]}